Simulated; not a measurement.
{"formula": "K3BiP2S8", "space_group": "P2_12_12_1", "property": "relaxed structure and formation energy", "method": {"name": "r²SCAN+rVV10", "program": "dft"}, "notes": ["A learned potential took the relaxation's first steps, and DFT finished it. No distortion of lower symmetry was looked for, except any that an order of spins or orbitals brings, so the crystal may be unstable against one.", "The values with spin–orbit coupling rest on a further run, with no atom moved. All the others leave it out. In our tests on four compounds of Pb, formation energies lay 0.12 eV per atom below measured enthalpies on average without the coupling, and 0.03 below with it.", "The hull is built from a list of measured and predicted phases of these elements, in the same method. Most of those were relaxed by a learned potential and then loosely by DFT, which in a few left the potential's cell as it was.", "Without spin–orbit coupling, which lowers free atoms of Tl, Pb, Bi and Po, the cohesive energy is too high.", "A label such as K1 counts that element's sites, in the structure's order.", "The formation energy is relative to bcc K, rhombohedral Bi, black P (measured enthalpies usually start from red P or else from white P, which lies higher) and orthorhombic S₈.", "Our list of phases has no other structure of this formula, so none was compared.", "Without spin–orbit coupling, the gap in r²SCAN+rVV10 of a compound of Pb, Bi or Po can be far wider than the real one, as it is in PbTe and Bi₂Te₃.", "With spin–orbit coupling a gap in r²SCAN+rVV10 is usually too narrow, so it needn't be nearer the real one than the gap without."], "caution": "Some of these results are doubtful; see the notes after them.", "structure": {"cell": {"a": 6.757, "b": 8.987, "c": 23.757}, "sites": [["K", "4a", 0.0006, 0.0796, 0.2866], ["K", "4a", 0.0074, 0.5334, 0.8104], ["K", "4a", 0.0059, 0.2485, 0.0754], ["Bi", "4a", 0.0563, 0.3565, 0.5517], ["P", "4a", 0.0074, 0.1235, 0.845], ["P", "4a", 0.0284, 0.8463, 0.0934], ["S", "4a", 0.0091, 0.6523, 0.567], ["S", "4a", 0.0204, 0.9027, 0.1742], ["S", "4a", 0.0285, 0.894, 0.834], ["S", "4a", 0.0579, 0.6174, 0.0802], ["S", "4a", 0.2281, 0.4158, 0.445], ["S", "4a", 0.2373, 0.7051, 0.6911], ["S", "4a", 0.2382, 0.0615, 0.5512], ["S", "4a", 0.252, 0.2207, 0.815]], "relaxed_in": "r²SCAN+rVV10", "before_relaxation": {"source": "a calculated one from the Materials Project", "space_group": "P2_12_12_1", "cell": {"a": 6.866, "b": 9.09, "c": 24.083}, "sites": [["K", "4a", 0.0027, 0.0912, 0.2854], ["K", "4a", 0.011, 0.5232, 0.8111], ["K", "4a", 0.0147, 0.2468, 0.0806], ["Bi", "4a", 0.0596, 0.3546, 0.5521], ["P", "4a", 0.0082, 0.112, 0.8438], ["P", "4a", 0.0322, 0.8497, 0.0917], ["S", "4a", 0.0153, 0.6463, 0.5701], ["S", "4a", 0.0276, 0.9122, 0.1707], ["S", "4a", 0.0327, 0.8857, 0.8351], ["S", "4a", 0.0628, 0.623, 0.0816], ["S", "4a", 0.2217, 0.4149, 0.4459], ["S", "4a", 0.2304, 0.6887, 0.6942], ["S", "4a", 0.2409, 0.0621, 0.5484], ["S", "4a", 0.2491, 0.2083, 0.8147]]}}, "values": {"formation_energy_eV_per_atom": -0.885, "energy_above_hull_meV_per_atom": 0, "cohesive_energy_eV_per_atom": 3.53, "band_gap_eV": 2.23, "gap_is_direct": true, "least_direct_gap_eV": 2.23, "density_g_per_cm3": 2.97, "volume_Å3_per_atom": 25.76, "magnetic_order": "none", "formation_energy_with_spin_orbit_eV_per_atom": -0.862, "band_gap_with_spin_orbit_eV": 1.79, "least_direct_gap_with_spin_orbit_eV": 1.79, "dimensions_of_bonding": 3, "is_polar": false, "nearest_neighbours_Å": {"P–S": 1.99, "Bi–S": 2.7, "K–S": 3.05}, "neighbours": {"K1": "9 S at 3.05 to 3.76 Å", "K2": "10 S at 3.26 to 3.84 Å [1 more S at 4.50 Å]", "K3": "8 S at 3.13 to 3.60 Å [1 more S at 3.90 Å]", "Bi": "7 S (5 at 2.70 to 2.92 and 2 at 3.30 to 3.34 Å) [1 more S at 3.88 Å]", "P1 and P2": "4 S at 1.99 to 2.11 Å", "S1": "1 P at 2.11 Å, 1 Bi at 2.70 Å (P–S–Bi 91°) and 3 K (1 at 3.40, 1 at 3.49 and 1 at 3.60 Å)", "S2": "1 P at 1.99 Å and 4 K at 3.05 to 3.53 Å", "S3": "1 P at 2.08 Å, 1 Bi at 2.80 Å (P–S–Bi 89°) and 4 K at 3.29 to 3.76 Å", "S4": "1 P at 2.09 Å, 1 Bi at 2.70 Å (P–S–Bi 93°) and 2 K at 3.20 and 3.34 Å", "S5 and S7": "1 P at 2.04 to 2.06 Å, 2 Bi (1 at 2.84 to 2.92 and 1 at 3.30 to 3.34 Å) and 2 K at 3.33 to 3.69 Å", "S6 and S8": "1 P at 2.00 Å and 5 K at 3.13 to 3.84 Å"}, "shortest_distances_of_other_pairs_Å": {"Bi–P": 3.46, "K–P": 3.64}, "lowest_mixture_of_other_formulas": [{"formula": "K9BiP4S16", "space_group": "P2_12_12", "share_of_atoms": 0.536, "formation_energy_eV_per_atom": -1.055, "structure_is_from": "the Materials Project"}, {"formula": "K3Bi3P4S16", "space_group": "C2/c", "share_of_atoms": 0.464, "formation_energy_eV_per_atom": -0.671, "structure_is_by_analogy": true}], "energy_above_that_mixture_meV_per_atom": -9}, "notes_on_the_results": {"notes": ["Through its 7 S, Bi shares edges with 2 Bi and 3 P, and a corner with 1 P. Through its 4 S, P1 shares an edge with 1 Bi. Through its 4 S, P2 shares edges with 2 Bi, and a corner with 1 Bi. That count leaves out K.", "The relaxed crystal is itself among the listed phases, one from the Materials Project, and the Materials Project or the COD lists a sample in its space group.", "No moments survive from a start with parallel spins.", "The band gap is direct, at Γ.", "Its band edges weren't searched for again with spin–orbit coupling, so its gap with that may be too wide."], "on_the_method": {"known_error": "On compounds with a large volume per atom in our tests, it missed measured formation enthalpies by 0.06 eV per atom and volumes by 1.7% on average. Its competing phases and elements may have used any of our builds. Put on one zero, their energies agreed within 0.13 meV per atom in nine of ten, but about one magnetic run in fifty ended in another state."}}, "run_times": {"relaxation_and_ground_state": ["The learned potential PET-MAD, first guess at the structure, which DFT may not use (56 atoms): 14 s on 4 vCPUs (Intel Xeon).", "r²SCAN+rVV10 single point, 3 runs (56 atoms): from 16 s (9 k-points) to 45 s (40 k-points) on 16 vCPUs (AMD EPYC), summing to 90 s.", "r²SCAN+rVV10 relaxation (56 atoms, 8 k-points, 10 steps): 49 s on 16 vCPUs (AMD EPYC).", "r²SCAN+rVV10 single point with band energies, 3 runs (56 atoms, 8 k-points): from 26 s (bands at 6 k-points) to 60 s (bands at 39 k-points) on 16 vCPUs (AMD EPYC), summing to 2.0 min.", "r²SCAN+rVV10+SOC single point with band energies (56 atoms, 9 k-points, bands at 10 k-points): 1.7 min on 16 vCPUs (AMD EPYC).", "Together these used 97 vCPU-minutes."]}}